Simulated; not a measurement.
{"material": "amorphous Ta₅₄Si₁₈Hf₁₇Al₁₁ oxide", "family": "optical oxide films and glasses", "design": {"base": "Ta", "second": "Al", "second_percent": 11, "third": "Si", "third_percent": 18, "fourth": "Hf", "fourth_percent": 17}, "nominal_atomic_percent": {"Al": 3.42, "Hf": 5.29, "O": 68.9, "Si": 5.6, "Ta": 16.8}, "method": "One cell of this glass, which learned potentials quenched from the melt and DFT then relaxed. One cell's values scatter about the glass's. Springs kept the hot anions from pairing. So fast a quench leaves more disorder than a real glass has, and the composition may really crystallise or unmix. VASP then calculated the cells in r²SCAN+rVV10 at one k-point, without spin. A cell counts as relaxed if no force is over 0.15 eV/Å. A learned potential proposes how the ions follow a strain or a field, and directions in which it slides are pinned. That can leave one cell's modulus a fifth too high. The moduli are Voigt's averages, an upper bound. Neighbours are counted within 1.32 times the cation's usual distance to its three nearest anions, and their means are over the cations. The mean bond length averages each kind of bond's median. The formation energy is from the elements' crystals and molecules, whose runs had their own cutoff and k-meshes, with no correction. The electrons' responses are plain r²SCAN's. The spectrum is of independent electrons on a finer mesh, with the empty bands raised by HSE06's shift. Tauc's line is fitted where α is 30,000 to 200,000 per cm, and no gap is given where it ends well below the cells' lowest transitions. The index is at 633 nm, from ε∞ in a finite field, with that spectrum's dispersion.", "check_against_measurements": {"summary": "Against measurements on dense films and bulk glasses of oxides and oxynitrides, this method's mean error, and its root-mean-square error in a change, were: density 1% low and 5% (45 cases); Young's modulus 18% low and 21% (29 cases); index 1% high and 3% (34 cases); dielectric constant κ 3% low and 37% (76 cases); Tauc gap 13% low and 23% (31 cases, and 1 with no value). Over amorphous materials of all sorts, they were 1% high and 2% for 50 bond lengths, and 1% high and 13% for 53 coordination numbers. No formation energy or thermal conductivity was compared.", "properties": {"density": {"bar": "met", "least_change_taken_as_resolved": "12%"}, "Young's modulus": {"bar": "missed, with an error in a change of 21% (23% among films), against a bar of 11% and 64% for predicting no change", "least_change_taken_as_resolved": "26%"}, "refractive index": {"bar": "missed, with an error in a change of 4.1% among films, against a bar of 3.5% and 19% for predicting no change", "least_change_taken_as_resolved": "7%"}, "dielectric constant κ": {"bar": "missed, with an error in a change of 37% (45% among films), against a bar of 15% and 90% for predicting no change", "least_change_taken_as_resolved": "57%"}, "Tauc gap": {"bar": "missed, with an error in a change of 23%, against a bar of 9% and 39% for predicting no change", "least_change_taken_as_resolved": "26%"}, "mean bond length": {"bar": "missed, with an error in a change of 2.7% among films, against a bar of 2% and 22% for predicting no change", "least_change_taken_as_resolved": "4%"}, "mean coordination number": {"bar": "missed, with an error in a change of 13% (15% among films), against a bar of 10% and 69% for predicting no change", "least_change_taken_as_resolved": "17%"}}}, "atoms_in_the_cell": {"Al": 3, "Hf": 5, "O": 69, "Si": 6, "Ta": 17}, "density_g_per_cm3": 6.314, "youngs_modulus_gpa": 79.339, "mean_coordination": 5.097, "mean_bond_length_angstrom": 1.915, "formation_energy_ev_per_atom": -3.105, "static_dielectric_constant": 12.644, "refractive_index": 1.913, "tauc_gap_ev": 5.004, "bulk_modulus_gpa": 73.012, "shear_modulus_gpa": 30.078, "electronic_dielectric_constant": 3.541, "hse06_gap_between_levels_at_gamma_ev": 4.797, "failures": [], "structure_from_the_learned_potential": {"cubic_cell_side_angstrom": 11.188, "positions_angstrom": {"Al": [[9.986, 9.862, 2.716], [0.769, 11.102, 9.736], [0.831, 7.418, 5.967]], "Hf": [[3.969, 9.784, 10.08], [5.107, 5.539, 4.377], [1.044, 1.483, 3.513], [5.368, 9.558, 5.434], [2.178, 9.718, 4.558]], "O": [[9.829, 11.126, 6.605], [9.239, 4.257, 2.989], [8.941, 5.579, 0.624], [2.661, 4.099, 7.428], [9.539, 9.034, 4.19], [11.016, 0.052, 2.883], [2.091, 10.441, 10.791], [5.825, 8.645, 7.285], [10.785, 6.162, 5.656], [7.891, 2.227, 6.743], [4.5, 1.947, 7.144], [5.312, 3.12, 4.976], [1.949, 6.686, 7.02], [8.383, 8.277, 10.816], [9.02, 1.242, 9.064], [6.915, 4.8, 3.839], [8.952, 4.574, 5.666], [10.078, 7.797, 7.624], [5.782, 8.867, 10.137], [0.99, 0.193, 5.289], [2.006, 1.216, 1.411], [5.252, 7.218, 5.394], [4.357, 6.12, 8.001], [2.99, 3.416, 0.223], [8.109, 7.223, 5.633], [4.353, 11.022, 8.65], [1.484, 7.728, 4.295], [0.885, 11.09, 8.009], [4.67, 6.523, 2.724], [6.955, 9.166, 4.316], [6.175, 8.492, 1.72], [2.542, 2.262, 4.84], [0.574, 1.508, 10.412], [0.29, 5.727, 3.129], [4.413, 10.715, 0.727], [1.609, 6.623, 0.899], [8.613, 10.374, 1.715], [6.608, 0.808, 2.165], [4.444, 5.568, 11.113], [6.456, 4.724, 1.28], [0.648, 9.169, 6.159], [0.51, 2.977, 2.126], [4.187, 9.051, 3.46], [4.704, 2.874, 2.325], [6.375, 11.114, 6.783], [1.793, 9.166, 2.293], [10.738, 9.837, 9.996], [3.454, 9.664, 5.946], [3.78, 8.18, 0.87], [7.208, 11.161, 11.027], [8.355, 9.841, 8.476], [3.422, 4.86, 5.043], [8.321, 3.856, 9.889], [9.913, 5.05, 8.246], [8.546, 1.891, 0.686], [7.473, 2.211, 4.137], [3.094, 8.103, 9.557], [5.865, 2.689, 10.756], [6.588, 1.281, 8.743], [0.12, 4.198, 10.805], [0.047, 3.013, 4.684], [8.137, 7.099, 3.015], [6.256, 4.967, 6.336], [10.406, 6.941, 10.046], [10.552, 8.339, 1.904], [2.205, 5.643, 9.451], [2.698, 0.106, 3.367], [7.619, 6.523, 8.109], [5.169, 0.283, 4.502]], "Si": [[7.876, 0.536, 1.255], [0.262, 10.718, 6.584], [4.667, 8.074, 2.26], [8.195, 8.171, 4.302], [2.748, 5.655, 7.911], [5.341, 0.765, 7.805]], "Ta": [[0.838, 7.429, 2.433], [9.611, 8.592, 9.35], [3.539, 3.195, 5.981], [1.217, 2.782, 0.423], [5.912, 6.826, 7.204], [7.323, 3.518, 5.547], [2.727, 10.675, 1.512], [10.512, 4.618, 4.327], [5.731, 1.711, 3.566], [7.939, 5.403, 2.232], [4.881, 3.795, 0.661], [8.253, 0.349, 7.577], [3.001, 6.708, 10.802], [7.703, 2.173, 10.141], [9.872, 5.147, 10.188], [6.974, 9.273, 0.231], [9.184, 6.25, 6.973]]}}, "structure_relaxed_by_dft": {"cubic_cell_side_angstrom": 11.186, "positions_angstrom": {"Al": [[9.979, 9.842, 2.742], [0.769, 11.089, 9.748], [0.803, 7.435, 5.975]], "Hf": [[3.965, 9.775, 10.065], [5.105, 5.541, 4.36], [1.052, 1.474, 3.51], [5.361, 9.559, 5.432], [2.161, 9.72, 4.554]], "O": [[9.838, 11.141, 6.603], [9.245, 4.235, 2.999], [8.957, 5.581, 0.639], [2.653, 4.102, 7.416], [9.535, 9.021, 4.223], [11.027, 0.023, 2.91], [2.098, 10.435, 10.8], [5.822, 8.652, 7.283], [10.764, 6.177, 5.639], [7.877, 2.218, 6.733], [4.527, 1.969, 7.143], [5.31, 3.134, 4.965], [1.93, 6.688, 7.01], [8.369, 8.277, 10.803], [9.025, 1.235, 9.07], [6.92, 4.799, 3.841], [8.955, 4.57, 5.665], [10.091, 7.78, 7.608], [5.788, 8.89, 10.115], [1.008, 0.217, 5.3], [2.04, 1.209, 1.419], [5.262, 7.226, 5.374], [4.354, 6.126, 7.978], [2.985, 3.447, 0.229], [8.056, 7.225, 5.666], [4.336, 11.027, 8.635], [1.467, 7.734, 4.306], [0.896, 11.102, 8.021], [4.644, 6.528, 2.71], [6.946, 9.174, 4.304], [6.185, 8.466, 1.703], [2.561, 2.255, 4.812], [0.565, 1.486, 10.434], [0.306, 5.714, 3.132], [4.45, 10.72, 0.699], [1.609, 6.626, 0.899], [8.614, 10.375, 1.735], [6.581, 0.786, 2.168], [4.459, 5.595, 11.095], [6.461, 4.738, 1.289], [0.642, 9.188, 6.159], [0.497, 2.963, 2.133], [4.182, 9.073, 3.418], [4.699, 2.897, 2.32], [6.364, 11.102, 6.782], [1.786, 9.163, 2.294], [10.742, 9.82, 9.993], [3.449, 9.647, 5.937], [3.77, 8.214, 0.844], [7.232, 0.01, 11.025], [8.352, 9.828, 8.468], [3.419, 4.861, 5.032], [8.329, 3.842, 9.901], [9.929, 5.04, 8.243], [8.544, 1.911, 0.729], [7.449, 2.208, 4.122], [3.072, 8.107, 9.535], [5.861, 2.7, 10.746], [6.594, 1.262, 8.748], [0.13, 4.188, 10.807], [0.07, 2.999, 4.703], [8.144, 7.09, 3.048], [6.251, 4.972, 6.323], [10.404, 6.929, 10.037], [10.534, 8.33, 1.918], [2.2, 5.637, 9.44], [2.708, 0.107, 3.371], [7.631, 6.52, 8.129], [5.153, 0.281, 4.517]], "Si": [[7.879, 0.545, 1.285], [0.271, 10.741, 6.592], [4.668, 8.079, 2.232], [8.179, 8.166, 4.325], [2.744, 5.663, 7.898], [5.344, 0.767, 7.806]], "Ta": [[0.835, 7.428, 2.441], [9.611, 8.575, 9.336], [3.534, 3.194, 5.977], [1.225, 2.763, 0.437], [5.928, 6.831, 7.19], [7.317, 3.514, 5.532], [2.766, 10.653, 1.518], [10.528, 4.605, 4.328], [5.698, 1.709, 3.557], [7.954, 5.399, 2.243], [4.881, 3.82, 0.652], [8.252, 0.346, 7.579], [2.986, 6.711, 10.789], [7.701, 2.151, 10.162], [9.876, 5.127, 10.193], [6.973, 9.292, 0.225], [9.181, 6.221, 6.968]]}}, "run_times": ["melt and quench on the learned potential PET-MAD-S 1.6 (with VASP's single points, to correct its pressure), 6 runs (96 to 103 atoms): 2,695 to 3,389 s each on 4 vCPUs (Intel Xeon).", "r²SCAN+rVV10 relaxation in VASP, 6 runs (96 to 103 atoms): 419 to 5,848 s each on 16 vCPUs (AMD EPYC, Intel Xeon).", "r²SCAN response to a field in VASP, 4 runs (96 to 103 atoms): 1,273 to 2,277 s each on 16 vCPUs (AMD EPYC, Intel Xeon).", "r²SCAN+rVV10 force constants in VASP, 4 runs (96 to 103 atoms): 698 to 986 s each on 16 vCPUs (AMD EPYC).", "r²SCAN+rVV10 elastic constants in VASP, 6 runs (96 to 103 atoms): 883 to 1,792 s each on 16 vCPUs (AMD EPYC, Intel Xeon).", "HSE06 levels in VASP, 4 runs (96 to 103 atoms): 218 to 324 s each on 16 vCPUs (AMD EPYC, Intel Xeon).", "r²SCAN optical spectrum in VASP, 4 runs (96 to 103 atoms): 579 to 1,007 s each on 16 vCPUs (AMD EPYC, Intel Xeon)."]}